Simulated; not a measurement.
{"formula": "WO3", "space_group": "P6_3/mcm", "property": "refractive index and optical absorption", "method": {"name": "r²SCAN by independent particles, moved to HSE06's gap, without excitons, local fields, phonons or spin–orbit coupling", "program": "dft", "known_error": "In our tests on 54 crystals with direct gaps over 1.2 eV, it missed the refractive index measured below the gap by 3% on average, while Abbe numbers were about a quarter too high, and absorption near the edge was often only half the measured."}, "notes": ["If p, d or f levels of W form a band edge, spin–orbit coupling mixes them, which can brighten a weak or forbidden transition, though not one that parity forbids, and can shrink the spread between polarisations.", "The onsets share the error of HSE06's gap. In our tests on 25 oxides of early transition metals to which it gave 2 to 4 eV, HSE06 missed the measured gap, mostly an edge of absorption, by 0.4 eV on average, and was usually too wide.", "The remaining notes are on the crystal's structure and ground state.", "The gap in r²SCAN is typically 20 to 30% too narrow, by our tests."], "caution": "The crystal's structure or ground state is in some doubt; see the notes after the results.", "structure": {"cell": {"a": 7.453, "c": 7.498}, "sites": [["W", "6g", 0.464, 0, 0.25], ["O", "6f", 0.5, 0, 0], ["O", "12j", 0.2076, 0.7841, 0.25]], "relaxed_in": "r²SCAN", "starting_structure": "a calculated one from the Materials Project"}, "values": {"refractive_index_at_long_wavelengths": 2.2, "electronic_permittivity": 4.86, "refractive_index_at_589_nm": 2.32, "refractive_index_at_589_nm_by_polarisation": {"across c": 2.26, "along c": 2.43}, "birefringence_at_long_wavelengths": 0.117, "birefringence_at_589_nm": 0.169, "abbe_number": null, "onset_of_direct_absorption_at_1_per_μm_eV": 3.46, "onset_above_band_gap_eV": 1.07, "onset_of_direct_absorption_at_10_per_μm_eV": 3.73, "direct_absorption_at_589_nm_per_μm": 0, "efficiency_of_an_ideal_solar_cell_0.5_μm_thick_by_direct_absorption_percent": 1.9}, "measured": ["Measured on WO3 (P21/c): electronic permittivity 5 (300 K).", "Measured on WO3 (P21/c): refractive index 2.3.", "Measured on WO3 (P21/c): refractive index 2.5 (single crystal, 298 K, mean of principal indices, modified Chaulnes method).", "Measured on WO3 (P21/c): size of the birefringence 0.42 (single crystal, 298 K, maximum birefringence, modified Chaulnes method)."], "ground_state": {"method": "r²SCAN", "program": "dft", "energy_above_hull_meV_per_atom": 15, "magnetic_order": "none"}, "notes_on_the_results": {"notes": ["Every transition is moved up by 0.86 eV, which makes the least direct gap 2.39 eV, as in HSE06. That is also its band gap.", "The transition across r²SCAN's least direct gap, at Γ, is forbidden or nearly so: its Kane energy 2|p|²/m is under 0.01 eV. The first transition at that point whose mean Kane energy is 1 eV or more lies 1.07 eV higher.", "Direct absorption that is under 1 per μm, but can still matter in a thick piece, begins at the least direct gap of 2.39 eV.", "Some polarisation reaches 1 per μm at 3.42 eV, and at 3.66 eV all of them do, a spread of 0.23 eV. By axis, it is first reached at 3.66 eV across c and 3.42 eV along c.", "Up to 9 eV, the mean ε₂, smoothed, has peaks of 9.5 at 5.7 eV and 9.3 at 6.4 eV.", "The mean index rises by 0.0974 from 656 to 486 nm, for an Abbe number of 13.5, which doesn't count, since the crystal absorbs at or near those wavelengths.", "Sunlight (AM1.5G) offers 7.6 mA/cm² above the band gap of 2.39 eV, of which a film 500 nm thick on a mirror, with no reflection at its front, absorbs 1.0. With only the radiative loss of a perfect absorber with that gap, a film's efficiency would be 1.9%.", "The remaining notes are on the crystal's structure and ground state.", "The crystal lies 15 meV per atom above another structure of this formula, a measured one (COD 2106293) in space group P-1."]}, "run_times": {"this_property": ["HSE06 single point with band energies (24 atoms, 3×3×3 k-mesh, bands at 1 k-point): 29 s on 16 vCPUs (AMD EPYC).", "r²SCAN single point with independent-particle optics, 2 runs (24 atoms, 4×4×4 k-mesh): 20 s (1 k-point for the optics, 65 empty bands) and 10 min (106 empty bands) on 4 vCPUs (AMD EPYC).", "Together these used 50 vCPU-minutes."]}}